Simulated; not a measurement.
{"formula": "BaPt4Ge12", "space_group": "Im-3", "property": "surface energy and work function", "of": {"face": "(2 1 1)", "terminations": ["Ge, with Pt (out of Pt2Ge2) at 0.22 Å, Ge at 0.44 Å, Ge at 0.79 Å and Ge at 1.52 Å beneath it as cut", "Ge, with PtGe2 (out of Pt2Ge2) at 1.05 Å and Ge at 1.62 Å beneath it as cut"]}, "method": {"name": "r²SCAN on a slab", "program": "dft", "known_error": "In our r²SCAN tests, work functions were 0.2 eV too low on average and up to 0.7 (37 faces of 16 crystals), and five elements' mean surface energies within 21% of measurement; compounds' are untested."}, "notes": ["The surface stress is rough: in our test on one face of a metal, it went from 0.8 to 1.9 N/m with the mesh and the thickness.", "The cut isn't flat, but goes round some atoms.", "The slab's two sides differ, so its energy and stress are their means, and any pair of numbers is in the order of the terminations.", "The slab is bare and stoichiometric. A learned potential (PET-OMat) chose its cut and starting positions, from which r²SCAN relaxed it, with its middle held. A reconstruction may have been missed, and no other thickness was tried.", "The values leave out spin–orbit coupling."], "structure": {"cell": {"a": 8.717}, "sites": [["Ba", "2a", 0, 0, 0], ["Pt", "8c", 0.25, 0.25, 0.25], ["Ge", "24g", 0, 0.1518, 0.3566]], "relaxed_in": "r²SCAN", "starting_structure": "a calculated one from the Materials Project", "slab": {"atoms": 51, "thickness_A": 10.7, "surface_cell": {"a": 7.55, "b": 12.33, "gamma": 90.0}}}, "values": {"mean_surface_energy_J_per_m2": 1.06, "work_function_eV": [4.15, 4.45], "mean_tensile_surface_stress_averaged_over_directions_N_per_m": -0.1, "outer_atoms_move_out_from_slab_middle_A": [{"Ge": -0.36}, {"Ge": 0.28}]}, "ground_state": {"method": "r²SCAN", "program": "dft", "energy_above_hull_meV_per_atom": 11, "magnetic_order": "none"}, "notes_on_the_results": {"notes": ["The cut breaks 8.6 Pt–Ge (2.52 Å), 7.5 Ba–Ge (3.38 Å) and 4.3 Ge–Ge (2.50 to 2.65 Å) bonds per nm², for the two new faces together.", "Another cut of this face gives 1.07 J/m², as the mean of its two sides."]}, "run_times": {"this_property": ["The learned potential PET-OMat, first guess at the structure, which DFT may not use (17 atoms): 16 s on 4 vCPUs (Intel Xeon).", "The learned potential PET-OMat, screening and relaxations of candidate slabs, 3 runs (at most 112 atoms): from 90 s (1 face) to 3.9 min (7 faces) on 16 vCPUs, summing to 7.4 min.", "r²SCAN relaxation in a fixed cell, 7 runs (cell with vacuum): from 69 s (34 atoms, 25 k-points, 5 steps) to 8.2 min (68 atoms, 15 k-points, 8 steps) on 16 vCPUs (Intel Xeon), summing to 25 min.", "r²SCAN single point, 11 runs: from 77 s (17 atoms, 704 k-points) to 6.0 min (68 atoms, 32 k-points, cell with vacuum) on 16 vCPUs (Intel Xeon), summing to 32 min.", "Together these used 17 vCPU-hours.", "These runs were for 7 cuts of its faces together."]}}